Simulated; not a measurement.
{"formula": "Y2MnFeO6", "space_group": "P2_1/c", "property": "electronic permittivity and Born charges", "method": {"name": "HSE06 perturbation theory, with the ions held, on the structure from r²SCAN+U (U = 1.7 eV on Mn and 2.5 eV on Fe), in its magnetic order", "program": "dft", "known_error": "In our tests of HSE06 on 15 magnetic insulators, beside four in which it gave no value or didn't finish, the electronic permittivity was typically 6% from the measured one, and no crystal's mean error was much over 10%, except in two compounds of Eu, whose values were 20 and 51% too high."}, "notes": ["The indices and the reflectance, at normal incidence, hold well below the gap and above the vibrations, and the polarisability is by Clausius and Mossotti's relation. A single permittivity is a mean over directions, and the single index and the reflectance follow from the mean electronic permittivity. The principal indices are listed lowest first, and the birefringence is their spread.", "Tensors have x along a and y in the plane of a and b, and a Born tensor is that of the atom at its site's listed position, with a row for each direction of the field. An element's sites are numbered in the structure's order.", "The structure's stability wasn't tested in HSE06.", "The remaining notes are on the crystal's structure and ground state.", "In our tests on oxides, the gap in r²SCAN with a U missed measured ones by 0.5 eV on average, and was about as often too wide as too narrow.", "r²SCAN+U can choose the wrong magnetic order, or give one to a crystal that really has none."], "caution": "Some of these results are doubtful; see the notes after them.", "structure": {"cell": {"a": 5.284, "b": 5.718, "c": 9.114, "beta": 124.88}, "sites": [["Y", "4e", 0.2706, 0.0765, 0.751], ["Mn", "2a", 0, 0, 0], ["Fe", "2d", 0.5, 0, 0.5], ["O", "4e", 0.1308, 0.0388, 0.2431], ["O", "4e", 0.2563, 0.6813, 0.0589], ["O", "4e", 0.3597, 0.187, 0.0537]], "relaxed_in": "r²SCAN+U (U = 1.7 eV on Mn and 2.5 eV on Fe)", "starting_structure": "a calculated one from the Materials Project"}, "values": {"electronic_permittivity": 5.0, "refractive_index": 2.24, "principal_refractive_indices": [2.202, 2.237, 2.271], "birefringence": 0.069, "reflectance_below_the_gap": 0.146, "electronic_polarisability_Å3_per_formula_unit": 15.4, "electronic_permittivity_tensor": [[5.04, 0, -0.15], [0, 5.01, 0], [-0.15, 0, 4.97]], "born_charges_e": [{"site": "Y", "mean": 3.8, "tensor": [[3.91, -0.39, -0.08], [-0.07, 3.82, 0.04], [-0.09, -0.1, 3.67]]}, {"site": "Mn", "mean": 3.46, "tensor": [[3.33, -0.04, 0.11], [0.22, 3.27, 0.18], [-0.49, 0.29, 3.77]]}, {"site": "Fe", "mean": 4.06, "tensor": [[4.04, -0.19, -0.4], [0.11, 4.12, -0.05], [0.08, -0.32, 4.01]]}, {"site": "O1", "mean": -2.5, "tensor": [[-2.23, -0.19, 0.08], [-0.28, -1.89, -0.04], [0.25, -0.09, -3.39]]}, {"site": "O2", "mean": -2.55, "tensor": [[-2.74, 0.33, 0.05], [0.37, -2.74, 0.12], [0.02, 0.08, -2.18]]}, {"site": "O3", "mean": -2.5, "tensor": [[-2.62, -0.52, 0.1], [-0.49, -2.88, 0.18], [0.02, 0.13, -2.0]]}]}, "ground_state": {"method": "r²SCAN+U", "program": "dft", "energy_above_hull_meV_per_atom": 20, "magnetic_order": "antiferromagnetic"}, "notes_on_the_results": {"notes": ["Where the gap without exact exchange is narrow or closed, as it is here, HSE06's electronic permittivity can be far off."]}, "run_times": {"this_property": ["HSE06 single point (20 atoms, 36 k-points, spin-polarised): 4.0 min on 16 vCPUs (AMD EPYC 9R45).", "HSE06 DFPT permittivity and Born charges with their ground state (20 atoms, 36 k-points, further k-points of its own for the field's response, spin-polarised): 6.8 min on 32 vCPUs (AMD EPYC).", "Together these used 4.7 vCPU-hours."]}}